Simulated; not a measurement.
{"formula": "Rb2ZnGeSe4", "space_group": "I-42m", "property": "spin–orbit splittings at the band edges", "method": {"name": "r²SCAN with spin–orbit coupling", "program": "dft", "known_error": "In our tests on 11 semiconductors with no atom heavier than tellurium, r²SCAN's split-off energies were typically 5% under the measured ones (in Carrier and Wei, arXiv:cond-mat/0403409), while its gaps are usually too narrow, and its spin splittings have had only one test against measurement (Sakano et al., arXiv:1205.3005)."}, "notes": ["The bands, and so the gap, were made self-consistent with spin–orbit coupling, with no atom moved.", "Coordinates of k are in the reciprocal axes of the conventional cell.", "The remaining notes are on the crystal's structure and ground state.", "The gap in r²SCAN+rVV10 is typically 20 to 30% too narrow, by our tests."], "values": {"r²SCAN_gap_without_the_coupling_eV": 2.06, "r²SCAN_gap_with_the_coupling_eV": 1.94, "valence_top_at": "Γ", "conduction_bottom_at": "zone-boundary point k = (1, 0, 0)", "valence_spin_splitting_meV": 0, "valence_spin_splitting_coefficient_α_eV_Å": "under 0.05", "conduction_spin_splitting_meV": 0, "conduction_spin_splitting_coefficient_α_eV_Å": "under 0.05"}, "structure": {"cell": {"a": 8.183, "c": 6.58}, "sites": [["Rb", "4c", 0, 0.5, 0], ["Zn", "2a", 0, 0, 0], ["Ge", "2b", 0, 0, 0.5], ["Se", "8i", 0.156, 0.156, 0.2638]], "relaxed_in": "r²SCAN+rVV10", "starting_structure": "a calculated one, made by putting other elements into a structure from the Materials Project or the Crystallography Open Database and relaxing it with the learned potential PET-OMat"}, "ground_state": {"method": "r²SCAN+rVV10", "program": "dft", "energy_above_hull_meV_per_atom": 7, "magnetic_order": "none"}, "notes_on_the_results": {"notes": ["Without the coupling, neither edge is a threefold level that lies clear of the other bands, so no split-off energy is given.", "Spins at the valence edge: the band's two branches lie within 1 meV of each other. Near Γ they have no splitting that is linear in k, or one with a coefficient under 0.05 eV Å. The fit gives about 0.017, which is too small to be resolved here.", "Spins at the conduction edge: the band's two branches lie within 1 meV of each other. Near the zone-boundary point k = (1, 0, 0) they have no splitting that is linear in k, or one with a coefficient under 0.05 eV Å. The fit gives about 0.023, which is too small to be resolved here."]}, "run_times": {"this_property": ["r²SCAN single point, 2 runs (8 atoms): 13 s (45 k-points) and 20 s (192 k-points) on 4 vCPUs (Intel Xeon).", "r²SCAN single point with band energies, 2 runs (8 atoms, 45 k-points): 15 s (bands at 18 k-points) and 22 s (bands at 36 k-points) on 4 vCPUs (Intel Xeon).", "r²SCAN+SOC single point with band energies (8 atoms, 45 k-points, with a search for the band edges over many further k-points): 47 s on 16 vCPUs (Intel Xeon).", "Together these used 17 vCPU-minutes."]}}